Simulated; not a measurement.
{"formula": "MgSiF6", "space_group": "R-3", "property": "effective masses", "method": {"name": "r²SCAN without spin–orbit coupling or phonons, as the bare bands' conductivity masses, averaged over each edge's carriers at 300 K", "program": "The DFT code and BoltzTraP2 26.3.1", "known_error": "We have no test on bands as narrow as its holes', whose masses depend strongly on the functional, and whose real carriers often hop as small polarons, while in our tests the electrons' masses of 12 semiconductors were 8% off HSE06's."}, "notes": ["A carrier's mass is the harmonic mean over directions.", "The distance to the next band is the least at one k-point, among the states within 0.1 eV of the edge.", "The remaining notes are on the crystal's structure and ground state.", "The gap of a halide in r²SCAN is typically 25 to 35% too narrow, by our tests."], "values": {"electron_mass_mₑ": 0.57, "electron_masses_by_direction_mₑ": {"in the ab plane": 0.57, "along c": 0.56}, "electron_density_of_states_mass_mₑ": 0.57, "effective_density_of_conduction_states_at_300_K_per_cm3": 1.1e+19, "conduction_bottom_at": "Γ", "distance_to_the_next_conduction_band_eV": "over 5", "hole_mass_mₑ": 10, "hole_masses_by_direction_mₑ": {"in the ab plane": 12, "along c": 7.9}, "hole_density_of_states_mass_mₑ": 18, "effective_density_of_valence_states_at_300_K_per_cm3": 2e+21, "valence_top_at": "Γ", "distance_to_the_next_valence_band_eV": 0.0}, "structure": {"cell": {"a": 4.945, "c": 12.714}, "sites": [["Mg", "3a", 0, 0, 0], ["Si", "3b", 0, 0, 0.5], ["F", "18f", 0.0287, 0.4235, 0.2434]], "relaxed_in": "r²SCAN", "starting_structure": "a calculated one, made by putting other elements into a structure from the Materials Project or the Crystallography Open Database and relaxing it with the learned potential PET-OMat"}, "ground_state": {"method": "r²SCAN", "program": "dft", "energy_above_hull_meV_per_atom": 0, "magnetic_order": "none"}, "notes_on_the_results": {"notes": ["Electrons, whose edge lies at Γ: 0.57 mₑ in the ab plane and 0.56 along c, with a harmonic mean of 0.57. Their density-of-states mass, with all bands and valleys, is 0.57 mₑ. At the edge's own wavevector, the next band lies 5.26 eV higher. Among the states within 0.1 eV of the edge, that vertical distance falls to about 5.11 eV.", "Two bands meet at the valence top."]}, "run_times": {"this_property": ["r²SCAN single point with band energies, 3 runs (8 atoms, 100 k-points): from 7 s (bands at 125 k-points) to 12 s (bands at 285 k-points) on 4 vCPUs (AMD EPYC), summing to 26 s.", "r²SCAN single point with band energies, 2 runs (8 atoms, 100 k-points, bands at 320 k-points): 5 s each on 16 vCPUs (AMD EPYC).", "BoltzTraP2, band interpolation and Boltzmann transport (8 atoms, 4 bands, 480 irreducible k-points): 9 s on 4 vCPUs (Intel Xeon).", "Together these used 5.0 vCPU-minutes."]}}